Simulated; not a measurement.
{"formula": "Ba5AuN", "space_group": "C2/c", "property": "electric field gradients and quadrupole couplings", "method": {"name": "r²SCAN", "program": "dft", "known_error": "In our tests on 74 crystals, 83 quadrupole couplings of various elements lay typically 10% from the measured ones, and within 25% four times in five, though small ones can be far off."}, "notes": ["The gradients are for atoms at rest. Vzz is the tensor's principal value of largest size. A coupling is the size of eQVzz/h, for the isotope's tabulated quadrupole moment Q (Stone, IAEA, INDC(NDS)-0833, 2021). A site's number counts its element's sites in the structure's order. The gradients are calculated with harder PAW data than usual, which can change the gradients at elements other than Au by about a tenth.", "Spin–orbit coupling is left out, which can move the gradients at and beside Au. In our tests it moved some heavy elements' by next to nothing, and Bi's in Bi₂Se₃ by over half."], "caution": "Some of these results are doubtful; see the notes after them.", "structure": {"cell": {"a": 12.297, "b": 11.601, "c": 12.111, "beta": 119.47}, "sites": [["Ba", "4e", 0, 0.6672, 0.25], ["Ba", "8f", 0.0982, 0.2815, 0.1608], ["Ba", "8f", 0.1625, 0.0336, 0.4246], ["Au", "4c", 0.25, 0.25, 0], ["N", "4e", 0, 0.1512, 0.25]], "relaxed_in": "r²SCAN", "starting_structure": "a calculated one from the Alexandria database"}, "values": {"sites": {"Ba1": {"Vzz_1e21_V_per_m2": -4.79, "asymmetry": 0.19, "isotope": "137Ba", "quadrupole_coupling_size_MHz": 27.3, "highest_NQR_line_MHz": 13.8}, "Ba2": {"Vzz_1e21_V_per_m2": -19.0, "asymmetry": 0.09, "isotope": "137Ba", "quadrupole_coupling_size_MHz": 109, "highest_NQR_line_MHz": 54.3}, "Ba3": {"Vzz_1e21_V_per_m2": -22.4, "asymmetry": 0.13, "isotope": "137Ba", "quadrupole_coupling_size_MHz": 128, "highest_NQR_line_MHz": 64.0}, "N": {"Vzz_1e21_V_per_m2": -0.28, "asymmetry": 0.96, "isotope": "14N", "quadrupole_coupling_size_MHz": 0.136, "highest_NQR_line_MHz": 0.135}}}, "ground_state": {"method": "r²SCAN", "program": "dft", "energy_above_hull_meV_per_atom": 55, "magnetic_order": "none"}, "notes_on_the_results": {"notes": ["By Löwdin's projections, Au's d orbitals hold 9.71 electrons, and dxy + dx²−y² − (dxz + dyz)/2 − dz² is −0.01, with z along the axis of Vzz. These counts move charge from anions to cations, so they compare only between sites with like neighbours, and to about 0.03 electron. A positive imbalance makes Vzz more positive, but uneven p orbitals, which aren't counted, often outweigh it.", "At Ba1, Ba2, Ba3 and N, a coarser mesh of k-points may change the gradient by up to a quarter, or by 0.04 × 10²¹ V/m² where it is small.", "Where the asymmetry is near 1, Vzz's sign and axis say little."]}, "run_times": {"this_property": ["r²SCAN single point with electric field gradients, 2 runs (14 atoms, 800 eV cutoff): 93 s (128 k-points) and 3.6 min (300 k-points) on 16 vCPUs (Intel Xeon).", "r²SCAN single point (14 atoms, 128 k-points): 38 s on 16 vCPUs (Intel Xeon).", "Together these used 93 vCPU-minutes."]}}